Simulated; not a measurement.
{"formula": "La2CoIr4As3", "space_group": "P-4m2", "property": "magnetic ground state among collinear orders", "method": {"name": "r²SCAN", "program": "dft", "known_error": "On metals of V to Ni other than oxides and halides in our tests, it told rightly whether a magnet has a net moment or is an antiferromagnet in 82 of 96, made strong magnets' net moments 14% too large on average, and gave moments to 13 of 22 that have no magnetic order. Its competing phases and elements may have used any of our builds. Put on one zero, their energies agreed within 0.13 meV per atom in nine of ten, but about one magnetic run in fifty ended in another state."}, "notes": ["The moments are spins alone, and a site's is that within a sphere whose radius is about 0.4 of its atom's shortest bond.", "A label such as Ir3 counts that element's sites, in the structure's order.", "The values with spin–orbit coupling rest on a further run, with no atom moved and the spins started along c. All the others leave it out.", "Moments that are too large can reverse the polarisation's sign, as they do in iron.", "r²SCAN puts the magnetic metals Cr, Fe and Co too low in energy beside many of their compounds, so one that has been made can seem unstable, most of all where that element is among its competing phases.", "In our tests r²SCAN made most magnetic metals' net moments too large, a few by over half. A weak moment can be several times too large, and even a large one may not be real."], "caution": "Some of these results are doubtful; see the notes after them.", "structure": {"cell": {"a": 4.224, "c": 10.245}, "sites": [["La", "2g", 0, 0.5, 0.245], ["Co", "1a", 0, 0, 0], ["Ir", "1c", 0.5, 0.5, 0.5], ["Ir", "1d", 0, 0, 0.5], ["Ir", "2g", 0, 0.5, 0.876], ["As", "1b", 0.5, 0.5, 0], ["As", "2g", 0, 0.5, 0.6377]], "relaxed_in": "r²SCAN", "starting_structure": "a calculated one from the Alexandria database"}, "values": {"magnetic_order": "ferromagnetic", "kind_of_order_is_decided_in_this_method": false, "net_moment_μB_per_formula_unit": 2.52, "magnetisation_T": 0.16, "site_moments_μB": {"Co": 2.12, "Ir3": 0.21}, "spin_polarisation_at_fermi_level_percent": -24, "with_spin_orbit": {"sizes_of_spin_moments_μB": {"Co": 2.09, "Ir": {"from": 0.0, "to": 0.2}}, "net_spin_moment_μB_per_formula_unit": 2.48}, "without_it_on_the_same_k_points": {"sizes_of_spin_moments_μB": {"Co": 2.12, "Ir": {"from": 0.0, "to": 0.21}}, "net_spin_moment_μB_per_formula_unit": 2.55}, "list_of_orders": [{"order": "spins opposed in none of the Co–Co pairs at 4.22 Å and all at 10.24 Å", "energy_meV_per_magnetic_atom": -1.7}, {"order": "spins opposed in none of the Co–Co pairs at 4.22 Å and half at 10.24 Å", "energy_meV_per_magnetic_atom": -0.1}, {"order": "parallel spins", "energy_meV_per_magnetic_atom": 0}, {"order": "spins opposed in 1/4 of the Co–Co pairs at 4.22 Å and none at 10.24 Å", "energy_meV_per_magnetic_atom": 23}, {"order": "spins opposed in all of the Co–Co pairs at 4.22 Å and all at 10.24 Å", "energy_meV_per_magnetic_atom": 87}]}, "ground_state": {"method": "r²SCAN", "program": "dft", "energy_above_hull_meV_per_atom": 34}, "notes_on_the_results": {"notes": ["By their coarse meshes of k-points, the list's energies can be several meV off.", "The polarisation is averaged over about 0.1 eV, and is negative since it favours the minority spin.", "The magnetic order is undecided, since the lowest states are too close to rank with confidence. One of them has opposed spins and no net moment, and the values are for another.", "This is the lowest state found from nine collinear starts. The list's distances and energies, per Co, are from rougher runs with fewer k-points, on the structure relaxed from parallel spins. With the full k-points, and relaxed only where that promised a gain, the best other state lies 2.4 meV per Co higher. The list leaves out further states, from +44 up."]}}